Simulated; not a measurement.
{"formula": "Ca6Ge2NF", "space_group": "Fm-3m", "property": "effective masses", "method": {"name": "r²SCAN without spin–orbit coupling or phonons, as the bare bands' conductivity masses, averaged over each edge's carriers at 300 K", "program": "The DFT code and BoltzTraP2 26.3.1", "known_error": "In our tests against HSE06 with spin–orbit coupling, r²SCAN's mean masses were 8% off for the electrons of 12 semiconductors and 13% off for the holes of nine, which were mostly too light."}, "notes": ["The distance to the next band is the least at one k-point, among the states within 0.1 eV of the edge.", "Spin–orbit coupling splits a degenerate valence top, and in our tests on nine cubic crystals made the holes' density-of-states mass 1.8 times lighter."], "caution": "The crystal's structure or ground state is in some doubt; see the notes after the results.", "values": {"electron_mass_mₑ": 0.16, "electron_density_of_states_mass_mₑ": 0.36, "effective_density_of_conduction_states_at_300_K_per_cm3": 5.4e+18, "conduction_bottom_at": "Γ", "distance_to_the_next_conduction_band_eV": 0.0, "hole_mass_mₑ": 0.13, "hole_density_of_states_mass_mₑ": 0.49, "effective_density_of_valence_states_at_300_K_per_cm3": 8.5e+18, "valence_top_at": "Γ", "distance_to_the_next_valence_band_eV": 0.0}, "structure": {"cell": {"a": 9.545}, "sites": [["Ca", "24e", 0.2424, 0, 0], ["Ge", "8c", 0.25, 0.25, 0.25], ["N", "4a", 0, 0, 0], ["F", "4b", 0.5, 0.5, 0.5]], "relaxed_in": "r²SCAN", "starting_structure": "a calculated one from the Alexandria database"}, "ground_state": {"method": "r²SCAN", "program": "dft", "energy_above_hull_meV_per_atom": 0, "magnetic_order": "none"}, "notes_on_the_results": {"notes": ["Two bands meet at the conduction bottom.", "Three bands meet at the valence top.", "The remaining notes are on the crystal's structure and ground state.", "In r²SCAN, a gap as narrow as this crystal's is often half the real one, or less."]}, "run_times": {"this_property": ["r²SCAN single point with band energies, 3 runs (10 atoms, 5×5×5 k-mesh): from 8 s (bands at 16 k-points) to 15 s (bands at 50 k-points) on 4 vCPUs (AMD EPYC), summing to 33 s.", "r²SCAN single point with band energies, 3 runs (10 atoms, 5×5×5 k-mesh): from 7 s to 9 s (both of those: bands at 320 k-points) on 16 vCPUs (AMD EPYC), summing to 24 s.", "BoltzTraP2, band interpolation and Boltzmann transport (10 atoms, 5 bands, 212 irreducible k-points): 8 s on 4 vCPUs (AMD EPYC).", "Together these used 9.1 vCPU-minutes."]}}